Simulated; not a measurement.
{"formula": "PtO2", "space_group": "P6_3mc", "property": "point defect", "of": {"defect": "S on O's site", "site": ["O", "2b", "1/3", "2/3", 0.387]}, "method": {"name": "r²SCAN+rVV10 supercell at one k-point, searched from several starting structures in PBEsol, corrected for its size, and set against HSE06's band edges", "program": "VASP 6.6.1, with our DFT code for the band edges and the permittivity, and pydefect 0.10.1 for the correction"}, "notes": ["Charges from +2 to −2 were calculated, in a supercell of 72 atoms whose images lie 10.3 Å apart. There, at one mean-value k-point, away from Γ, VASP relaxed 15 defect structures with PBEsol, and then, with r²SCAN+rVV10, the best at each charge that the defect held. A relaxation stops, often at its first step in the second functional, once it is predicted to gain under 4 meV more in the first or 8 meV in the second, and that gain is counted. One that runs out of steps may have up to 50 meV left. The size correction (after Kumagai and Oba) uses a static permittivity of 3.7 to 12.9 by axis. Of two sites it is on the one that is lowest at a charge of 0, by 0.01 eV in PBEsol. Its other charges were started only there, and on another site its levels may differ.", "An electron that might trap itself beside it wasn't sought. Only the nearest neighbours are listed, so longer bonds may be left out. In such a compound of Pt, HSE06's gap may be too wide as well as too narrow, and the levels' depths err with it. The edges' error also passes into the formation energies of charged states, and of those with a shallow or localised carrier.", "The remaining notes are on the crystal's structure and ground state.", "In our tests on compounds of Rh, Ir, Pd, Pt or Au with oxygen or a halogen, the gap in r²SCAN+rVV10 was typically 30 to 50% narrower than HSE06's, which may itself be too wide."], "caution": "Some of these results are doubtful; see the notes after them.", "values": {"host_band_gap_eV": 3.04, "stable_charges": [0], "transition_levels": [], "formation_energy_with_fermi_level_at_valence_band_top_eV": {"0": 3.42}, "formation_energy_with_fermi_level_in_mid_gap_eV": 3.42, "growth_for_these_energies": {"chemical_potentials_from_elements_at_0_K_eV": {"S": -3.14, "O": -0.61}, "in_equilibrium_with": ["solid Pt₃O₄ from the Materials Project", "solid Pt(SO₄)₂ from OQMD"]}}, "structure": {"cell": {"a": 3.118, "c": 8.246}, "sites": [["Pt", "2b", "1/3", "2/3", 0], ["O", "2a", 0, 0, 0.1133], ["O", "2b", "1/3", "2/3", 0.387]], "relaxed_in": "r²SCAN+rVV10", "starting_structure": "a calculated one from the Materials Project"}, "ground_state": {"method": "r²SCAN+rVV10", "program": "our DFT code", "energy_above_hull_meV_per_atom": 73, "magnetic_order": "none"}, "notes_on_the_results": {"notes": ["Aligned by the mean electrostatic potential, HSE06's valence-band top lies 0.93 eV below r²SCAN+rVV10's, and its conduction-band bottom 0.52 eV above r²SCAN+rVV10's, whose gap is 1.60 eV with the supercell's settings. These values leave out spin–orbit coupling, which widens the ground state's gap by 0.02 eV. Unless it is said below, a deep level stays put while those edges move, so its depth changes by that edge's shift.", "The defect is neutral at every Fermi level, with no level in the gap.", "At a charge of 0, it has 3 Pt at 2.24 Å and 3 O at 2.67 Å, where O had 3 Pt at 2.03 Å, and lies 0.3 Å off the site.", "By these energies the crystal can't form from O₂ at 1000 K and 1 bar (−1.10 eV for O), so the growth that needs the least of that gas is taken, whether or not it is the best.", "The remaining notes are on the crystal's structure and ground state.", "The crystal lies 73 meV per atom above another structure of this formula, a measured one (COD 1530633) in space group Pnnm."], "on_the_method": {"known_error": "This sort of defect wasn't checked systematically, but donors' levels deeper than 0.1 eV were 0.4 eV from measured ones on average, and anion vacancies' 0.6 eV; formation energies were 0.5 eV off for Schottky and Frenkel pairs, nearly all in halides, and a like calculation of neutral oxygen vacancies was 0.8 eV off."}}, "run_times": {"this_property": ["Our DFT code, r²SCAN single point, 2 runs (6 atoms): 5 s (192 k-points) and 7 s (720 k-points) on 4 vCPUs (AMD EPYC).", "Our DFT code, r²SCAN single point with band energies, 3 runs (6 atoms, 192 k-points): from 6 s (bands at 30 k-points) to 8 s (bands at 89 k-points) on 4 vCPUs (AMD EPYC), summing to 20 s.", "Our DFT code, HSE06 single point with band energies (6 atoms, 192 k-points, bands at 5 k-points): 35 s on 16 vCPUs (Intel Xeon).", "Our DFT code, r²SCAN single point with band energies (6 atoms, 324 k-points, bands at 4 k-points): 9 s on 4 vCPUs (Intel Xeon).", "Our DFT code, r²SCAN DFPT Γ-point phonons, permittivity and Born charges with their ground state (6 atoms, 324 k-points, further k-points of its own for the field's response): 71 s on 4 vCPUs (Intel Xeon).", "pydefect, finite-size charge corrections, 11 runs: 2 to 3 s each on 4 vCPUs (AMD EPYC), summing to 27 s.", "Its runs, timed or not, include those on the perfect crystal, and any on an element, but not those behind its hull of competing phases."]}}